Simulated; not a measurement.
{"formula": "Cu2HgSnS4", "space_group": "I-42m", "property": "core-level binding energy in X-ray photoemission", "of": {"line": "S 2p3/2"}, "method": {"name": "HSE06 without the valence electrons' spin–orbit coupling, with a core electron taken out of one atom in a supercell of 64 atoms, and the valence electrons relaxed (ΔSCF)", "program": "dft", "known_error": "In our tests without moments, this calculation in HSE06 missed 25 measured lines of B to Ti by 0.45 eV on average, mostly on the low side."}, "notes": ["Counted from the valence band's top, an energy tells as much of that top as of the atom's charge, and a spectrum that is counted from the Fermi level would lie higher.", "The energies are the calculation's own, with no measured line to set their scale. In the supercell, the DFT code's search for a lower state of the electrons was off. Satellites, vibrations and surfaces are left out.", "The remaining notes are on the crystal's structure and ground state.", "r²SCAN puts Cu's and Ag's filled d levels too high, so such a compound's gap is typically 0.6 to 1.1 eV too narrow, and can close."], "caution": "Some of these results are doubtful; see the notes after them.", "values": {"binding_energy_from_the_valence_band_top_eV": null, "counted_from": "the valence band's top"}, "structure": {"cell": {"a": 5.587, "c": 10.931}, "sites": [["Cu", "4d", 0, 0.5, 0.25], ["Hg", "2a", 0, 0, 0], ["Sn", "2b", 0, 0, 0.5], ["S", "8i", 0.2399, 0.2399, 0.3588]], "relaxed_in": "r²SCAN", "starting_structure": "a calculated one from the Materials Project"}, "ground_state": {"method": "r²SCAN", "program": "dft", "energy_above_hull_meV_per_atom": 6, "magnetic_order": "none"}, "notes_on_the_results": {"notes": ["The hole leaves the supercell charged, and the permittivity with which that is corrected for couldn't be calculated. So the energies are too low, by up to about 1.5 eV in a supercell of the usual size, and aren't counted as this crystal's values. The range over the sites needs no such correction.", "These are the figures that aren't counted. S 161.17 eV.", "In HSE06 it has a gap of 0.7 eV on this calculation's k-points, where its ground state's own bands leave none. The zero is that of those few points."]}, "run_times": {"this_property": ["HSE06 single point (8 atoms, 128 k-points): 50 s on 16 vCPUs (AMD EPYC).", "HSE06 ΔSCF core-level binding energy from a ground state and a spin-polarised core-hole run (64 atoms, 9 k-points): 58 min on 32 vCPUs (Intel Xeon).", "r²SCAN single point, 2 runs (8 atoms): 3 s (72 k-points) and 5 s (128 k-points) on 4 vCPUs (AMD EPYC).", "r²SCAN ΔSCF core-level binding energy from a ground state and a spin-polarised core-hole run (64 atoms, 16 k-points): 3.2 min on 16 vCPUs (AMD EPYC).", "Together these used 32 vCPU-hours."]}}